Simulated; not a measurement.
{"material": "amorphous C₄₁N₃₀Si₂₉ at 2.181 g/cm³", "family": "covalent amorphous films", "design": {"base": "C", "second": "N", "second_percent": 30, "third": "Si", "third_percent": 29, "fourth": null, "fourth_percent": 0, "packing": 71}, "nominal_atomic_percent": {"C": 41.0, "N": 30.0, "Si": 29.0}, "method": "One cell of this glass, which learned potentials quenched from the melt and DFT then relaxed. One cell's values scatter about the glass's. Springs hindered gas molecules from forming while it was hot, and where there is Si they also hinder any O from bonding to C or H. The density is an input. So fast a quench leaves far more dangling bonds than a real film has, and the composition may really crystallise or unmix. VASP then calculated the cells in r²SCAN+rVV10 at one k-point, without spin. A cell counts as relaxed if no force is over 0.15 eV/Å. A learned potential proposes how the ions follow a strain or a field, and directions in which it slides are pinned. That can leave one cell's modulus a fifth too high. The moduli are Voigt's averages, an upper bound. Neighbours are counted within 0.4 Å of the sum of their covalent radii but not across four-membered rings, and their means are over the atoms other than hydrogen. The mean bond length averages each kind of bond's median, and leaves out bonds to hydrogen. The formation energy is from the elements' crystals and molecules, whose runs had their own cutoff and k-meshes, with no correction. The electrons' responses are plain r²SCAN's. The spectrum is of independent electrons on a finer mesh, with the empty bands raised by HSE06's shift. The index is at 633 nm, from ε∞ in a finite field, with that spectrum's dispersion. A defect's absorption can pull a cell's index below √ε∞.", "check_against_measurements": {"summary": "Against measurements on deposited films, at their measured densities, this method's mean error, and its root-mean-square error in a change, were: Young's modulus 15% high and 31% (9 cases, and 4 with no value); index 31% high and 76% (10 cases, and 7 with no value); dielectric constant κ 4% low and 23% (13 cases, and 1 with no value). Over amorphous materials of all sorts, they were 1% high and 2% for 50 bond lengths, and 1% high and 13% for 53 coordination numbers. The index did no better than predicting no change. No formation energy or thermal conductivity was compared.", "properties": {"Young's modulus": {"bar": "missed, with an error in a change of 31%, against a bar of 22% and 143% for predicting no change", "least_change_taken_as_resolved": "37%"}, "dielectric constant κ": {"bar": "missed, with an error in a change of 23%, against a bar of 15% and 40% for predicting no change", "least_change_taken_as_resolved": "27%"}, "mean bond length": {"bar": "missed, with an error in a change of 2.7% among films, against a bar of 2% and 22% for predicting no change", "least_change_taken_as_resolved": "4%"}, "mean coordination number": {"bar": "missed, with an error in a change of 13% (15% among films), against a bar of 10% and 69% for predicting no change", "least_change_taken_as_resolved": "17%"}}, "failed": {"refractive index": "an error in a change of 76%, against a bar of 3.5% and 18% for predicting no change"}}, "atoms_in_the_cell": {"C": 41, "N": 30, "Si": 29}, "density_g_per_cm3": 2.181, "youngs_modulus_gpa": 156.977, "mean_coordination": 3.2, "mean_bond_length_angstrom": 1.688, "formation_energy_ev_per_atom": -0.119, "pressure_gpa": -2.903, "bulk_modulus_gpa": 102.469, "shear_modulus_gpa": 63.059, "failures": [], "structure_from_the_learned_potential": {"cubic_cell_side_angstrom": 10.956, "positions_angstrom": {"C": [[7.516, 10.39, 1.245], [2.033, 4.375, 10.226], [7.129, 9.361, 2.138], [2.564, 6.64, 9.882], [8.734, 6.792, 3.981], [7.903, 9.089, 3.298], [3.531, 9.496, 4.064], [2.048, 5.701, 1.257], [6.443, 3.913, 7.75], [2.92, 5.34, 9.513], [2.106, 6.789, 0.334], [9.364, 3.482, 6.796], [5.39, 6.766, 0.134], [9.725, 10.668, 9.994], [5.793, 4.767, 6.894], [10.333, 3.806, 7.613], [8.723, 10.132, 3.716], [5.974, 3.526, 9.011], [4.039, 4.829, 8.713], [5.097, 6.199, 1.305], [7.762, 7.791, 4.054], [8.651, 0.255, 1.499], [2.467, 9.244, 4.784], [1.881, 4.363, 0.744], [0.348, 8.518, 3.07], [6.739, 7.683, 5.095], [4.673, 3.715, 9.432], [10.86, 8.731, 9.324], [1.996, 9.414, 0.399], [1.676, 8.065, 0.836], [0.279, 4.06, 8.431], [5.465, 7.205, 5.174], [9.155, 0.186, 2.799], [8.522, 6.783, 9.895], [0.947, 8.205, 1.984], [4.68, 5.405, 7.535], [1.772, 1.437, 2.478], [1.055, 0.796, 3.502], [1.013, 10.313, 0.051], [10.867, 9.882, 10.231], [0.796, 4.053, 9.665]], "N": [[9.072, 7.877, 7.289], [2.881, 6.335, 4.263], [0.778, 8.39, 8.315], [0.214, 5.551, 3.469], [5.879, 1.465, 10.737], [6.949, 4.035, 1.358], [8.518, 2.662, 10.509], [7.539, 1.492, 8.212], [7.801, 10.119, 6.627], [3.683, 9.282, 9.176], [4.514, 9.701, 3.397], [7.343, 3.015, 5.301], [5.411, 4.839, 3.675], [5.948, 8.112, 7.613], [4.87, 7.233, 2.313], [3.136, 1.047, 10.81], [8.456, 5.417, 4.077], [0.065, 1.971, 0.474], [10.68, 9.75, 5.744], [9.533, 1.187, 5.267], [0.529, 7.211, 5.619], [8.807, 10.046, 9.198], [9.885, 3.041, 3.684], [8.363, 5.724, 10.365], [3.053, 7.59, 7.0], [4.263, 3.165, 1.552], [9.777, 4.424, 1.31], [4.903, 9.85, 0.649], [5.63, 7.452, 10.143], [6.304, 10.171, 9.298]], "Si": [[10.288, 1.374, 3.692], [10.631, 7.064, 4.052], [2.248, 7.506, 5.45], [8.287, 4.129, 0.505], [2.64, 3.226, 2.26], [9.154, 8.314, 8.942], [1.916, 5.404, 3.122], [7.686, 2.841, 7.084], [4.598, 6.393, 3.829], [9.123, 10.531, 5.5], [9.781, 4.598, 3.075], [9.063, 2.828, 5.168], [6.641, 4.562, 4.93], [0.879, 9.99, 4.311], [2.529, 8.062, 8.585], [7.022, 2.251, 9.728], [1.535, 1.016, 0.649], [5.48, 4.434, 1.934], [0.132, 3.7, 0.424], [7.542, 10.774, 8.217], [7.405, 8.408, 6.671], [5.308, 8.926, 2.079], [9.466, 1.283, 0.111], [10.741, 8.299, 6.72], [4.376, 2.35, 10.923], [6.202, 10.758, 10.956], [3.486, 10.207, 10.713], [4.72, 7.101, 6.854], [5.359, 8.796, 9.051]]}}, "structure_relaxed_by_dft": {"cubic_cell_side_angstrom": 10.956, "positions_angstrom": {"C": [[7.53, 10.411, 1.259], [2.066, 4.364, 10.225], [7.133, 9.381, 2.151], [2.577, 6.638, 9.877], [8.696, 6.782, 3.941], [7.916, 9.123, 3.312], [3.535, 9.495, 4.05], [2.044, 5.732, 1.258], [6.472, 3.936, 7.757], [2.935, 5.335, 9.517], [2.114, 6.797, 0.309], [9.372, 3.526, 6.801], [5.422, 6.744, 0.115], [9.748, 10.712, 9.941], [5.803, 4.758, 6.882], [10.327, 3.816, 7.647], [8.72, 10.174, 3.731], [6.01, 3.551, 9.019], [4.066, 4.826, 8.72], [5.132, 6.177, 1.277], [7.774, 7.816, 4.05], [8.674, 0.273, 1.511], [2.453, 9.242, 4.743], [1.866, 4.403, 0.748], [0.321, 8.497, 3.035], [6.731, 7.697, 5.088], [4.7, 3.723, 9.43], [10.872, 8.665, 9.386], [1.961, 9.419, 0.361], [1.637, 8.066, 0.768], [0.265, 4.064, 8.477], [5.472, 7.204, 5.162], [9.161, 0.223, 2.82], [8.412, 6.674, 9.849], [0.919, 8.205, 1.938], [4.703, 5.403, 7.528], [1.783, 1.357, 2.469], [1.032, 0.774, 3.5], [1.006, 10.336, 10.934], [10.879, 9.934, 10.135], [0.806, 4.041, 9.697]], "N": [[9.063, 7.884, 7.317], [2.878, 6.347, 4.257], [0.795, 8.391, 8.274], [0.2, 5.559, 3.473], [5.886, 1.471, 10.739], [6.95, 3.964, 1.403], [8.547, 2.638, 10.525], [7.545, 1.485, 8.223], [7.782, 10.126, 6.615], [3.664, 9.272, 9.17], [4.574, 9.665, 3.453], [7.34, 3.017, 5.328], [5.409, 4.84, 3.678], [5.946, 8.111, 7.618], [4.866, 7.228, 2.285], [3.152, 1.049, 10.797], [8.415, 5.397, 4.093], [0.1, 1.957, 0.539], [10.664, 9.744, 5.711], [9.544, 1.216, 5.311], [0.509, 7.241, 5.6], [8.775, 10.029, 9.209], [9.882, 3.071, 3.707], [8.304, 5.614, 10.342], [3.064, 7.604, 6.973], [4.232, 3.162, 1.553], [9.772, 4.417, 1.326], [4.896, 9.852, 0.654], [5.716, 7.506, 10.181], [6.266, 10.195, 9.284]], "Si": [[10.291, 1.418, 3.736], [10.589, 7.069, 4.047], [2.235, 7.51, 5.437], [8.285, 4.083, 0.535], [2.6, 3.267, 2.249], [9.178, 8.297, 9.001], [1.897, 5.427, 3.122], [7.701, 2.834, 7.107], [4.593, 6.397, 3.799], [9.121, 10.556, 5.518], [9.752, 4.62, 3.084], [9.069, 2.863, 5.191], [6.64, 4.562, 4.936], [0.844, 9.936, 4.271], [2.504, 8.057, 8.566], [7.045, 2.253, 9.739], [1.567, 0.987, 0.635], [5.479, 4.412, 1.941], [0.131, 3.693, 0.441], [7.543, 10.761, 8.23], [7.42, 8.404, 6.691], [5.312, 8.918, 2.07], [9.503, 1.255, 0.122], [10.747, 8.327, 6.75], [4.377, 2.351, 10.916], [6.207, 10.756, 10.952], [3.476, 10.195, 10.692], [4.723, 7.106, 6.853], [5.351, 8.793, 9.063]]}}, "run_times": ["melt and quenches on learned NEPs in LAMMPS, and an anneal on PET-MAD-S 1.6, 6 runs (100 atoms): 3,626 to 5,332 s each on 4 vCPUs (AMD EPYC).", "r²SCAN+rVV10 relaxation in VASP, 5 runs (100 atoms): 300 to 1,509 s each on 16 vCPUs (AMD EPYC, Intel Xeon).", "r²SCAN response to a field in VASP, with no result, 2 runs: 53 to 62 s each on 16 vCPUs (AMD EPYC, Intel Xeon).", "r²SCAN+rVV10 elastic constants in VASP, 5 runs (100 atoms): 916 to 1,699 s each on 16 vCPUs (AMD EPYC).", "HSE06 levels in VASP, 3 runs (100 atoms): 74 to 474 s each on 16 vCPUs (AMD EPYC, Intel Xeon).", "r²SCAN optical spectrum in VASP, 3 runs (100 atoms): 425 to 655 s each on 16 vCPUs (AMD EPYC).", "r²SCAN response to a field in VASP (100 atoms): 2,071 s on 16 vCPUs (AMD EPYC).", "r²SCAN response to a field in VASP (again, by damped steps, as the Born charges had missed their sum rule) (100 atoms): 4,041 s on 16 vCPUs (Intel Xeon).", "r²SCAN+rVV10 force constants in VASP (100 atoms): 652 s on 16 vCPUs (AMD EPYC)."]}